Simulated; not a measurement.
{"formula": "Ta2FePt6", "space_group": "C2/m", "property": "orbital make-up of the electronic states", "method": {"name": "r²SCAN, with Löwdin's projections of the states", "program": "our DFT code", "known_error": "In our tests on 61 crystals, our DFT code and VASP agreed within 0.05 eV on a centre and 1 point on a share nine times in ten, but another choice of orbitals often changes a share by 10 to 60% of itself, and typically moves a centre by 0.1 eV, or by 0.3 for an early metal's d and 0.7 for a metal's p."}, "notes": ["Our DFT code projects the states on free atoms' orbitals, made orthogonal by Löwdin's method, and our own script averages over energy, so counts and shares are approximate.", "A shell's centre is the mean energy of the middle 80% of its filled states, over all its element's atoms, and its marks are the means around their 10% and 90% points. Its count includes its share of the bonds, so a formally empty shell has one too.", "Energies are from the Fermi level, and states are counted down to −12 eV, or −17 for Ta 5d. A shell may have gaps between its marks, so its centre is a mean and needn't be a level. Weight in a distant band can pull a mark far out, and the centre too.", "Densities of states are of both spins, and are converged to about 5%, except beside narrow peaks and in dips. Those at the Fermi level are averaged over about 0.1 eV, so beside a steep edge they take in its tail.", "The rest of the states lies in shells that aren't named, such as most elements' outer s, or in no orbital, as between the atoms. Most metals' empty p shells aren't projected on, so their neighbours' counts and shares take in part of that weight.", "These states are calculated without spin–orbit coupling, which would split Pt 5d and Ta 5d.", "The remaining notes are on the crystal's structure and ground state.", "r²SCAN puts the magnetic metals Cr, Fe and Co too low in energy beside many of their compounds, so one that has been made can seem unstable, most of all where that element is among its competing phases.", "r²SCAN can give a metal moments that are too large, or that the real one lacks, and can choose the wrong order."], "structure": {"cell": {"a": 11.969, "b": 3.847, "c": 6.359, "beta": 109.05}, "sites": [["Ta", "4i", 0.4397, 0, 0.6756], ["Fe", "2a", 0, 0, 0], ["Pt", "4i", 0.1012, 0, 0.6702], ["Pt", "4i", 0.2194, 0, 0.3336], ["Pt", "4i", 0.3412, 0, 0.9953]], "relaxed_in": "r²SCAN", "starting_structure": "a calculated one from the Alexandria database"}, "values": {"filled_shells": {"Ta 5d": {"electrons_per_atom": 3.9, "centre_eV": -3.61, "lower_mark_eV": -6.4, "upper_mark_eV": -0.6}, "Fe 3d": {"electrons_per_atom": 6.7, "centre_eV": -2.77, "lower_mark_eV": -5.2, "upper_mark_eV": -0.7}, "Pt 5d": {"electrons_per_atom": 8.9, "centre_eV": -3.86, "lower_mark_eV": -6.2, "upper_mark_eV": -1.4}}, "states_at_the_fermi_level_per_eV_per_atom": 0.42, "mean_states_per_eV_per_atom_in_ranges_from_the_fermi_level": {"−1.5 to 0 eV": 0.74, "−0.3 to 0 eV": 0.55, "0 to 0.3 eV": 0.42, "0 to 1.5 eV": 0.6}, "shares_at_the_fermi_level_percent": {"Pt 5d": 40, "Ta 5d": 25, "Fe 3d": 16, "the rest": 19}, "states_at_the_fermi_level_per_eV_per_atom_of_its_element": {"Ta 5d": 0.48, "Fe 3d": 0.62, "Pt 5d": 0.25}}, "ground_state": {"method": "r²SCAN", "program": "our DFT code", "energy_above_hull_meV_per_atom": 97, "magnetic_order": "antiferromagnetic"}, "notes_on_the_results": {"notes": ["Within 1.5 eV of the Fermi level the density of states, per eV and atom and averaged over about 0.1 eV, is highest (0.92) at the lower end of that range. Within 1.5 eV of the Fermi level it is lowest (0.41) at +0.45 eV."]}, "run_times": {"this_property": ["Our DFT code, r²SCAN single point with density of states (18 atoms, 10×10×10 k-mesh, 18×18×18 k-mesh for the density of states, spin-polarised): 36 min on 16 vCPUs (Intel Xeon)."]}}